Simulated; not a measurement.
{"formula": "CuI", "space_group": "P4/nmm", "property": "refractive index and optical absorption", "method": {"name": "r²SCAN+rVV10 by independent particles, moved to HSE06's gap, without excitons, local fields, phonons or spin–orbit coupling", "program": "dft", "known_error": "In our tests on 54 crystals with direct gaps over 1.2 eV, it missed the refractive index measured below the gap by 3% on average, while Abbe numbers were about a quarter too high, and absorption near the edge was often only half the measured."}, "notes": ["Local fields would lower the index and the absorption most for light polarised perpendicular to its layers. In our tests on four layered semiconductors, that index less the one within the layers was 0.2 to 0.6 too high, so a large birefringence may be half the real one, and a small one many times too small or of the wrong sign. If p, d or f levels of I form a band edge, spin–orbit coupling mixes them, which can shrink the spread between polarisations.", "The onsets share the error of HSE06's gap. In our tests on 80 compounds of Cu or Ag, HSE06 missed the measured gap by 0.35 eV on average, and was usually too narrow.", "The remaining notes are on the crystal's structure and ground state.", "r²SCAN binds monovalent Cu in halides too weakly against divalent Cu and the metal, by 0.3 to 0.5 eV for each Cu atom in our tests against measurement. So it makes the real CuCl, CuBr and CuI unstable, and halides with less Cu too stable.", "r²SCAN+rVV10 puts Cu's and Ag's filled d levels too high, so such a compound's gap is typically 1 to 2 eV too narrow, and can close.", "With spin–orbit coupling a gap in r²SCAN+rVV10 is usually too narrow, so it needn't be nearer the real one than the gap without."], "caution": "Some of these results are doubtful; see the notes after them.", "values": {"refractive_index_at_long_wavelengths": 2.32, "electronic_permittivity": 5.4, "refractive_index_at_589_nm": 2.43, "refractive_index_at_589_nm_by_polarisation": {"across c": 2.42, "along c": 2.45}, "birefringence_at_long_wavelengths": 0.028, "birefringence_at_589_nm": 0.031, "abbe_number": 16, "onset_of_direct_absorption_at_1_per_μm_eV": 2.98, "onset_above_band_gap_eV": 0.07, "onset_of_direct_absorption_at_10_per_μm_eV": 3.97, "direct_absorption_at_589_nm_per_μm": 0, "efficiency_of_an_ideal_solar_cell_0.5_μm_thick_by_direct_absorption_percent": 4.5}, "measured": ["Measured on CuI (F-43m): electronic permittivity 4.84.", "Measured on CuI (F-43m): electronic permittivity 5.5 (optical dielectric constant).", "Measured on CuI (marshite, F-43m): refractive index 2.346 (at 589 nm, natural crystal).", "Measured on CuI (phase not stated): refractive index 2.346 (at 589 nm, cubic form).", "Measured on CuI (marshite, F-43m): refractive index 2.345 (at 589 nm).", "Measured on CuI (F-43m): refractive index 2.346 (at 589.3 nm).", "Measured on CuI (F-43m): refractive index 2.245 (at 1064 nm)."], "structure": {"origin_choice": 2, "cell": {"a": 4.055, "c": 6.353}, "sites": [["Cu", "2a", 0.75, 0.25, 0], ["I", "2c", 0.25, 0.25, 0.2665]], "relaxed_in": "r²SCAN+rVV10", "starting_structure": "a calculated one from the Materials Project"}, "ground_state": {"method": "r²SCAN+rVV10", "program": "dft", "energy_above_hull_meV_per_atom": 27, "magnetic_order": "none"}, "notes_on_the_results": {"notes": ["Every transition is moved up by 0.90 eV, which makes the least direct gap 2.91 eV, as in HSE06. That is also its band gap.", "The transition across r²SCAN+rVV10's least direct gap, at Γ, is allowed: its Kane energy 2|p|²/m is 2.90 eV, as a mean over polarisations (4.3 across c and 0.00 along c). That is summed over the 2 transitions within about 0.03 eV of the lowest.", "Some polarisation reaches 1 per μm at 2.94 eV, and at 3.66 eV all of them do, a spread of 0.71 eV. By axis, it is first reached at 2.94 eV across c and 3.66 eV along c.", "Up to 10 eV, the mean ε₂, smoothed by 0.1 eV, has peaks of 6.3 at 5.6 eV, 8.1 at 6.6 eV and 14 at 8.1 eV.", "Sunlight (AM1.5G) offers 2.4 mA/cm² above the band gap of 2.91 eV, of which a film 500 nm thick on a mirror, with no reflection at its front, absorbs 1.9. With only the radiative loss of a perfect absorber with that gap, a film's efficiency would be 4.5%.", "Spin–orbit coupling, which is left out, narrows the least direct gap by 0.28 eV, and may move the onsets by as much. The Abbe number would be lower, with the edge so near to blue light.", "The remaining notes are on the crystal's structure and ground state.", "Another structure of this formula, one from the Materials Project in space group P3m1, lies 13 meV per atom below the crystal."]}, "run_times": {"this_property": ["HSE06 single point with band energies (4 atoms, 108 k-points, bands at 2 k-points): 11 s on 16 vCPUs (AMD EPYC).", "r²SCAN+rVV10 single point with independent-particle optics (4 atoms, 150 k-points, 75-point k-mesh for the optics, 56 bands, k·p interpolation between the k-points): 17 s on 4 vCPUs (AMD EPYC).", "r²SCAN+rVV10 single point with independent-particle optics (4 atoms, 150 k-points, 1 k-point for the optics, 8 empty bands): 8 s on 4 vCPUs (AMD EPYC).", "Together these used 4.6 vCPU-minutes."]}}